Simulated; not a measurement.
{"formula": "Ti4CN3", "space_group": "Pm-3m", "property": "core-level shift in X-ray photoemission", "of": {"line": "N 1s", "reference": "TiN, in space group 225"}, "method": {"name": "r²SCAN without spin–orbit coupling, with a core electron lifted to the Fermi level on one atom in a supercell of 64 atoms, and the valence electrons relaxed (ΔSCF). Our own script subtracts the reference crystal's result", "program": "VASP 6.6.1", "known_error": "In our tests on 43 lines of metals it missed the measured shifts by 0.3 eV on average, and Pd's and Pt's in intermetallics were about 0.6 too high."}, "notes": ["A positive shift is a higher binding energy than the reference's. The initial-state part is from the level's depth in the ground state, and the screening part is positive where the hole is screened less well than in the reference. Satellites, vibrations and surfaces are left out.", "The level's depth is from the crystal's own cell, and the screening part from two runs of the supercell with the same settings, with the hole and without. There the hole's atom is a species of its own, and the others may have softer PAW files.", "The reference was calculated at its measured structure."], "structure": {"cell": {"a": 4.254}, "sites": [["Ti", "1a", 0, 0, 0], ["Ti", "3c", 0, 0.5, 0.5], ["C", "1b", 0.5, 0.5, 0.5], ["N", "3d", 0.5, 0, 0]], "relaxed_in": "r²SCAN", "starting_structure": "an ordered model of a disordered alloy, made by putting other elements into a structure from the Materials Project or the Crystallography Open Database and relaxing it with the learned potential PET-OMat"}, "values": {"binding_energy_from_the_fermi_level_eV": 397.04, "binding_energy_shift_eV": -0.13, "initial_state_part_eV": -0.1, "screening_part_eV": -0.03, "counted_from": "the Fermi level", "reference_counted_from": "the Fermi level"}, "ground_state": {"method": "r²SCAN", "program": "our DFT code", "energy_above_hull_meV_per_atom": 5, "magnetic_order": "none"}, "run_times": {"this_property": ["VASP, r²SCAN ground state with its core levels, 2 runs: 46 s (2 atoms, 22×22×22 k-mesh) and 47 s (8 atoms, 1,024 k-points) on 16 vCPUs (AMD EPYC).", "VASP, r²SCAN ΔSCF core-level binding energy from a ground state and a core-hole run, 2 runs: 6.1 min (54 atoms, 4×4×4 k-mesh) and 10 min (64 atoms, 54 k-points) on 16 vCPUs (AMD EPYC).", "Together these used 4.8 vCPU-hours.", "Its runs, timed or not, include those on its reference."]}}